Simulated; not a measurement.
{"formula": "CsSb2S4", "space_group": "P-1", "property": "band gap under pressure", "method": {"name": "r²SCAN+rVV10, from cells of slightly less and more volume with the shape and atoms relaxed, at 0 K", "program": "dft", "known_error": "In our tests of r²SCAN on nine mostly stiff crystals without moments, the gap's dE/d ln V was on average 1.0 eV from the measured one and its dE/dP 7 meV per GPa, though a soft crystal's error per GPa can be many times that."}, "notes": ["The slopes leave out spin–orbit coupling, which can change them.", "The remaining notes are on the crystal's structure and ground state.", "The gap in r²SCAN+rVV10 is typically 20 to 30% too narrow, by our tests."], "structure": {"cell": {"a": 6.383, "b": 6.738, "c": 9.598, "alpha": 80.46, "beta": 88.55, "gamma": 75.43}, "sites": [["Cs", "2i", 0.177, 0.1653, 0.0667], ["Sb", "2i", 0.1612, 0.1842, 0.5468], ["Sb", "2i", 0.4195, 0.5952, 0.6763], ["S", "2i", 0.0863, 0.4779, 0.7154], ["S", "2i", 0.2068, 0.8445, 0.4072], ["S", "2i", 0.3142, 0.928, 0.7644], ["S", "2i", 0.4084, 0.577, 0.0759]], "relaxed_in": "r²SCAN+rVV10", "starting_structure": "a calculated one from the Materials Project"}, "values": {"gap_slope_with_pressure_meV_per_GPa": -108, "gap_slope_with_log_volume_eV": 2.09, "least_direct_gap_slope_with_log_volume_eV": 1.39, "hydrostatic_bulk_modulus_GPa": 19.4}, "ground_state": {"method": "r²SCAN+rVV10", "program": "dft", "energy_above_hull_meV_per_atom": 0, "band_gap_eV": 1.43, "band_gap_with_spin_orbit_eV": 1.42, "magnetic_order": "none"}, "notes_on_the_results": {"notes": ["With 2% less and more volume (steps of 0.02 in ln V), and the shape and atoms relaxed, the pressure changes by +0.42 and −0.36 GPa, which is a bulk modulus of 19.4 GPa. Each 1% of volume changes a by 0.63%, b by −0.01% and c by 0.32%, and the angles too.", "The r²SCAN+rVV10 gap changes by −38 meV when squeezed and by +45 meV when stretched, so dE/d ln V is 2.09 eV and dE/dP is −107.8 meV per GPa.", "The least direct gap changes by −25 meV when squeezed and by +30 meV when stretched, so its dE/d ln V is 1.39 eV and its dE/dP is −71.7 meV per GPa."]}, "run_times": {"this_property": ["r²SCAN+rVV10 relaxation in a fixed cell, 11 runs (14 atoms, 120 k-points): from 24 s (4 steps) to 57 s (8 steps) on 16 vCPUs, summing to 7.7 min.", "r²SCAN+rVV10 single point with band energies, 3 runs (14 atoms, 24 k-points, bands at 79 k-points): 11 to 13 s each on 16 vCPUs (AMD EPYC), summing to 37 s.", "Together these used 2.2 vCPU-hours."]}}